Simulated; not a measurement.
{"material": "amorphous Hf₁O₁.₇₁N₀.₁₉ on monolayer MoS₂", "family": "amorphous insulators on monolayer channels", "design": {"channel": "MoS2", "host": "Hf", "guest": null, "share": 0.3, "nitrogen": 0.1}, "what": "one periodic stack of amorphous Hf₁O₁.₇₁N₀.₁₉ and monolayer MoS₂, with two interfaces", "formula": "Hf38Mo12H8N8O68S24", "method": "A stack is periodic, with one perfect trigonal prismatic sheet of 12 formula units between the two faces of a film of the insulator. The film was melted and quenched alone by the learned potential PET-MAD, with every mass set to 25 u, and four hydrogens on each face, which extra anions balance (two H₂O in an oxide). Restraints kept it within 21 Å, the anions apart, and each hydrogen on an anion near its face. That potential, with D3's dispersion, laid the sheet on the film and set the stack's height. Then r²SCAN+rVV10 relaxed its atoms for up to about eight steps at Γ, and r²SCAN at one other k-point lined up the sheet and the film's middle by the potentials at their atoms. The insulator's edges are medians over 6 cells of the glass alone, which PET-MAD quenched and r²SCAN relaxed. They are from PBE0 with 1/ε∞ of exact exchange, in one snapshot of PET-MAD's zero-point and 300 K vibrations. The sheet is cut from the 2H crystal, as r²SCAN+rVV10 relaxes that. Its edges are the free sheet's in HSE06, each moved as spin–orbit coupling moves r²SCAN's. The code is our DFT code, but for the crystal, the spin–orbit shifts and the glass's ε∞, which are VASP's.", "check_against_measurements": {"summary": "This method failed its check, against 20 barriers for holes by photoemission on MoS₂ and WS₂ of one or more layers. A change of insulator was 1.31 eV off (root mean square), where 0.5 was allowed and predicting no change gives 1.28. The values were 1.0 eV off, and the worst, one each of TiO₂ and ZnO, 2.5 eV. Three changes of channel on silica were 0.95 eV off, against 0.57. Six conduction edges by internal photoemission were from 0.4 eV too low to 1.4 eV too high. These figures are from before hydrogen was tethered to the anions in the melt. The channel's gap, which the barrier for electrons subtracts, is unchecked, as are the density, the permittivity and the bonds.", "properties": {}}, "caveats": ["The barriers rest on the dipoles of the film's faces, which the potential and the assumed amount of hydrogen set, and the standard errors leave that out. The potential feels no long-range field, and nothing keeps a film unpolarised. So a stack's barriers are for the film's middle, between faces whose own can differ by 2 eV. An insulator that is grown on a sheet may meet it quite differently, and its screening of the sheet's gap isn't included.", "A stack has a gap if r²SCAN gives it over 0.3 eV at its one k-point. The others are averaged in, and the mean is unsound if they are the majority.", "By our own rule, a cell is partly crystallised if its cations' strongest Bragg peak is over half a perfect crystal's. Glassy ones have 0.15 to 0.4 of it, and some lie between.", "The hybrid's gaps of these glasses can miss those of real films by about 2 eV either way. Silica's is 9.9 eV against a measured 8.9 (Afanas'ev and Stesmans, 2000).", "The quick quench leaves defects in some films, such as molecules of water, or silicon with under four anions."], "against_photoemission": "This very pair wasn't compared. In the check's HfO₂ on multilayer MoS₂, the barrier for holes is 0.19 eV above the median of 2 series of measurements (whose values span 0.2 eV). Nitrogen moves the valence edge, and this design may miss by another amount.", "this_stack": {"electron_barrier_ev": 2.011, "hole_barrier_ev": 1.197, "r2scan_gap_at_one_k_point_ev": 1.954}, "mean_of_all_stacks": {"electron_barrier_ev": 2.334, "hole_barrier_ev": 0.873, "percent_with_a_gap": 100.0}, "partly_crystallised": false, "strongest_bragg_peak_of_the_cations": 0.368, "closest_pair_across_without_hydrogen": {"atoms": "S–O", "angstrom": 3.05}, "hydrogens_on_no_anion": 0, "oxygens_with_two_or_more_hydrogens": 0, "quench_ps": 13.8, "structure_from_learned_potential": {"lattice_angstrom": [[11.0, 0.0, 0.0], [-5.5, 9.526, 0.0], [0.0, 0.0, 25.639]], "sites_fractional": [["Mo", 0.1624, 0.6652, 0.0573], ["S", 0.8287, 0.3322, 0.9963], ["S", 0.8284, 0.3323, 0.1176], ["Mo", 0.3283, 0.9989, 0.0567], ["S", 0.9966, 0.6644, 0.9964], ["S", 0.9953, 0.6661, 0.1176], ["Mo", 0.1617, 0.1655, 0.0566], ["S", 0.828, 0.8334, 0.9964], ["S", 0.8276, 0.8333, 0.1154], ["Mo", 0.3279, 0.4987, 0.0571], ["S", 0.9959, 0.1668, 0.9959], ["S", 0.9952, 0.1653, 0.1173], ["Mo", 0.4952, 0.8329, 0.0568], ["S", 0.1622, 0.4992, 0.9966], ["S", 0.162, 0.499, 0.118], ["Mo", 0.4944, 0.332, 0.0569], ["S", 0.1624, 0.9993, 0.9957], ["S", 0.1616, 0.9988, 0.1171], ["Mo", 0.6601, 0.6646, 0.0564], ["S", 0.3285, 0.3327, 0.9963], ["S", 0.3281, 0.332, 0.1175], ["Mo", 0.8284, 0.0014, 0.0563], ["S", 0.4939, 0.6656, 0.9962], ["S", 0.4951, 0.6664, 0.1174], ["Mo", 0.6615, 0.1656, 0.0569], ["S", 0.3282, 0.832, 0.9964], ["S", 0.329, 0.8332, 0.1176], ["Mo", 0.8288, 0.4988, 0.0569], ["S", 0.495, 0.1659, 0.9963], ["S", 0.4946, 0.1657, 0.1174], ["Mo", 0.9961, 0.8322, 0.0562], ["S", 0.6615, 0.4981, 0.9961], ["S", 0.6616, 0.4995, 0.1173], ["Mo", 0.9958, 0.3324, 0.0569], ["S", 0.6612, 0.9999, 0.9959], ["S", 0.6619, 0.9998, 0.1173], ["Hf", 0.1651, 0.6309, 0.6331], ["Hf", 0.9407, 0.3895, 0.3977], ["O", 0.2152, 0.1945, 0.3272], ["Hf", 0.2353, 0.6524, 0.5063], ["O", 0.1266, 0.4988, 0.5638], ["O", 0.8586, 0.2213, 0.3521], ["O", 0.023, 0.1285, 0.3946], ["O", 0.5544, 0.798, 0.6666], ["O", 0.932, 0.3781, 0.7648], ["O", 0.2011, 0.2664, 0.6218], ["O", 0.2195, 0.8485, 0.6453], ["Hf", 0.2324, 0.7887, 0.7644], ["O", 0.7975, 0.6184, 0.6832], ["N", 0.6425, 0.7036, 0.7587], ["Hf", 0.2817, 0.5647, 0.3878], ["O", 0.2408, 0.1838, 0.7238], ["O", 0.3565, 0.0724, 0.358], ["Hf", 0.4361, 0.3435, 0.6271], ["N", 0.6301, 0.3805, 0.6107], ["O", 0.884, 0.0267, 0.302], ["Hf", 0.8382, 0.7855, 0.7283], ["Hf", 0.8278, 0.9375, 0.5982], ["N", 0.1073, 0.8959, 0.7489], ["Hf", 0.7167, 0.1784, 0.485], ["O", 0.8138, 0.2844, 0.5542], ["O", 0.8486, 0.6253, 0.5289], ["Hf", 0.0508, 0.2268, 0.3145], ["O", 0.8859, 0.9306, 0.6709], ["O", 0.0826, 0.2974, 0.2451], ["O", 0.9367, 0.264, 0.4637], ["O", 0.3232, 0.219, 0.4259], ["O", 0.5416, 0.1161, 0.5437], ["O", 0.4551, 0.4877, 0.5779], ["Hf", 0.7331, 0.5238, 0.4615], ["O", 0.2492, 0.4236, 0.4515], ["Hf", 0.0345, 0.8218, 0.4998], ["Hf", 0.9881, 0.2974, 0.5861], ["O", 0.9244, 0.8272, 0.2284], ["Hf", 0.4072, 0.9381, 0.3926], ["Hf", 0.3534, 0.9471, 0.5839], ["O", 0.9539, 0.5604, 0.6313], ["O", 0.9856, 0.8971, 0.5702], ["O", 0.3992, 0.4792, 0.3538], ["O", 0.309, 0.5687, 0.6559], ["O", 0.6069, 0.4446, 0.3912], ["O", 0.3523, 0.7636, 0.5873], ["Hf", 0.4121, 0.171, 0.4847], ["O", 0.8825, 0.7174, 0.8916], ["O", 0.2639, 0.7394, 0.3613], ["O", 0.1151, 0.6302, 0.714], ["O", 0.042, 0.3716, 0.6613], ["O", 0.8875, 0.6386, 0.7742], ["O", 0.129, 0.5062, 0.8658], ["Hf", 0.2474, 0.0156, 0.696], ["Hf", 0.1526, 0.1045, 0.5698], ["Hf", 0.7578, 0.0142, 0.3688], ["O", 0.2643, 0.4709, 0.7602], ["Hf", 0.7861, 0.5831, 0.6042], ["O", 0.6456, 0.8785, 0.5528], ["Hf", 0.0841, 0.2087, 0.4674], ["O", 0.8147, 0.1304, 0.6322], ["O", 0.4321, 0.4411, 0.6893], ["O", 0.0329, 0.2099, 0.7395], ["O", 0.1522, 0.7585, 0.54], ["Hf", 0.5686, 0.798, 0.476], ["N", 0.0405, 0.8616, 0.3406], ["Hf", 0.9945, 0.787, 0.8301], ["O", 0.1934, 0.8888, 0.4319], ["Hf", 0.4232, 0.2944, 0.3498], ["O", 0.7045, 0.7164, 0.6023], ["O", 0.1142, 0.4146, 0.3527], ["O", 0.699, 0.6352, 0.3044], ["O", 0.397, 0.8339, 0.4677], ["Hf", 0.2062, 0.3495, 0.6932], ["O", 0.3207, 0.12, 0.6211], ["N", 0.6173, 0.6311, 0.4612], ["Hf", 0.4531, 0.6354, 0.7252], ["O", 0.3873, 0.9988, 0.737], ["O", 0.7769, 0.3619, 0.4481], ["O", 0.5509, 0.3699, 0.5003], ["Hf", 0.0925, 0.086, 0.7857], ["O", 0.5297, 0.1168, 0.4425], ["Hf", 0.8635, 0.212, 0.7103], ["O", 0.1506, 0.744, 0.8334], ["O", 0.5721, 0.9764, 0.3509], ["O", 0.9254, 0.6926, 0.4379], ["O", 0.485, 0.7193, 0.4006], ["O", 0.7085, 0.0062, 0.4492], ["O", 0.7543, 0.8282, 0.3681], ["Hf", 0.6694, 0.2193, 0.613], ["Hf", 0.0956, 0.3853, 0.8076], ["Hf", 0.0682, 0.7179, 0.3791], ["O", 0.7632, 0.3155, 0.6851], ["O", 0.9255, 0.5295, 0.3568], ["Hf", 0.9008, 0.5198, 0.7153], ["O", 0.5118, 0.0347, 0.6412], ["O", 0.1003, 0.2249, 0.8373], ["O", 0.2602, 0.0155, 0.5301], ["Hf", 0.5981, 0.6245, 0.377], ["O", 0.9071, 0.9098, 0.7956], ["O", 0.7091, 0.0541, 0.7449], ["O", 0.0618, 0.0084, 0.4695], ["Hf", 0.498, 0.6904, 0.5961], ["Hf", 0.8761, 0.8376, 0.2994], ["Hf", 0.4237, 0.4679, 0.4975], ["O", 0.5292, 0.3337, 0.2847], ["O", 0.1223, 0.5718, 0.4381], ["O", 0.15, 0.0039, 0.8491], ["Hf", 0.1527, 0.0333, 0.3874], ["N", 0.9861, 0.134, 0.5497], ["N", 0.4131, 0.6392, 0.5185], ["Hf", 0.5318, 0.9421, 0.7106], ["N", 0.4085, 0.7753, 0.7569], ["O", 0.2716, 0.2566, 0.5191], ["H", 0.9066, 0.8294, 0.1919], ["H", 0.53, 0.2784, 0.256], ["H", 0.0917, 0.3181, 0.2087], ["H", 0.6743, 0.5485, 0.2862], ["H", 0.1381, 0.5991, 0.8652], ["H", 0.6493, 0.7534, 0.7931], ["H", 0.1503, 0.0437, 0.8826], ["H", 0.8108, 0.7064, 0.9154]]}, "structure_after_r2scan": {"lattice_angstrom": [[11.0, 0.0, 0.0], [-5.5, 9.526, 0.0], [0.0, 0.0, 25.639]], "sites_fractional": [["Mo", 0.1964, 0.7486, 0.0533], ["S", 0.8626, 0.4158, 0.9917], ["S", 0.8628, 0.4153, 0.1137], ["Mo", 0.3625, 0.0815, 0.0528], ["S", 0.0309, 0.7483, 0.9923], ["S", 0.0294, 0.7486, 0.114], ["Mo", 0.1955, 0.2484, 0.0525], ["S", 0.8622, 0.9146, 0.9916], ["S", 0.8625, 0.9157, 0.113], ["Mo", 0.3623, 0.5816, 0.053], ["S", 0.0291, 0.249, 0.9914], ["S", 0.029, 0.2487, 0.1131], ["Mo", 0.5293, 0.9154, 0.0528], ["S", 0.1964, 0.5827, 0.992], ["S", 0.1956, 0.5812, 0.114], ["Mo", 0.5279, 0.4141, 0.0534], ["S", 0.1958, 0.0814, 0.9916], ["S", 0.1955, 0.0817, 0.1135], ["Mo", 0.6952, 0.7484, 0.0529], ["S", 0.3624, 0.4152, 0.9919], ["S", 0.3611, 0.4143, 0.114], ["Mo", 0.8624, 0.0822, 0.0524], ["S", 0.5287, 0.7483, 0.992], ["S", 0.529, 0.7486, 0.1138], ["Mo", 0.696, 0.2488, 0.0528], ["S", 0.3624, 0.9148, 0.992], ["S", 0.3632, 0.9156, 0.114], ["Mo", 0.8629, 0.582, 0.053], ["S", 0.5288, 0.2485, 0.9921], ["S", 0.529, 0.2478, 0.114], ["Mo", 0.0293, 0.9147, 0.0526], ["S", 0.6938, 0.5803, 0.9931], ["S", 0.6957, 0.5818, 0.114], ["Mo", 0.0293, 0.4157, 0.0526], ["S", 0.6956, 0.0821, 0.9917], ["S", 0.6963, 0.0823, 0.1136], ["Hf", 0.1555, 0.6062, 0.6345], ["Hf", 0.9308, 0.367, 0.3985], ["O", 0.205, 0.172, 0.3289], ["Hf", 0.2249, 0.6247, 0.5072], ["O", 0.1181, 0.473, 0.5655], ["O", 0.8488, 0.1979, 0.3535], ["O", 0.012, 0.1044, 0.396], ["O", 0.5458, 0.7749, 0.668], ["O", 0.9243, 0.3549, 0.7666], ["O", 0.1852, 0.2385, 0.6233], ["O", 0.2081, 0.824, 0.645], ["Hf", 0.2231, 0.7655, 0.7659], ["O", 0.7956, 0.5994, 0.6842], ["N", 0.6366, 0.6794, 0.7589], ["Hf", 0.2714, 0.5425, 0.3886], ["O", 0.2304, 0.1575, 0.7252], ["O", 0.3467, 0.0499, 0.3596], ["Hf", 0.427, 0.3184, 0.6274], ["N", 0.622, 0.3581, 0.6125], ["O", 0.8731, 0.0033, 0.3037], ["Hf", 0.8345, 0.7653, 0.7288], ["Hf", 0.8166, 0.9134, 0.599], ["N", 0.0921, 0.8667, 0.7481], ["Hf", 0.7085, 0.1566, 0.4862], ["O", 0.8049, 0.2585, 0.5556], ["O", 0.838, 0.601, 0.5301], ["Hf", 0.0402, 0.2026, 0.3165], ["O", 0.8782, 0.9095, 0.6719], ["O", 0.0699, 0.2695, 0.2463], ["O", 0.9265, 0.2406, 0.4643], ["O", 0.3131, 0.1965, 0.4279], ["O", 0.5311, 0.0943, 0.5451], ["O", 0.4434, 0.4617, 0.5789], ["Hf", 0.724, 0.5009, 0.4633], ["O", 0.2376, 0.4029, 0.454], ["Hf", 0.0253, 0.7975, 0.501], ["Hf", 0.9808, 0.2735, 0.5885], ["O", 0.8999, 0.8074, 0.2279], ["Hf", 0.3962, 0.914, 0.3943], ["Hf", 0.3453, 0.9222, 0.5844], ["O", 0.9446, 0.5338, 0.6319], ["O", 0.9741, 0.8716, 0.5709], ["O", 0.389, 0.4562, 0.3554], ["O", 0.3009, 0.5443, 0.6571], ["O", 0.5962, 0.4206, 0.3927], ["O", 0.342, 0.7382, 0.5884], ["Hf", 0.4023, 0.1471, 0.4866], ["O", 0.8646, 0.6865, 0.8913], ["O", 0.2536, 0.7161, 0.3619], ["O", 0.1062, 0.6075, 0.7151], ["O", 0.0338, 0.35, 0.664], ["O", 0.8781, 0.6117, 0.7764], ["O", 0.124, 0.4838, 0.8665], ["Hf", 0.2355, 0.989, 0.6964], ["Hf", 0.1417, 0.0791, 0.5707], ["Hf", 0.7469, 0.9913, 0.3701], ["O", 0.2547, 0.4473, 0.7614], ["Hf", 0.779, 0.5603, 0.6058], ["O", 0.6364, 0.8558, 0.5542], ["Hf", 0.0729, 0.1843, 0.4687], ["O", 0.8073, 0.1081, 0.6341], ["O", 0.4223, 0.4154, 0.6896], ["O", 0.0241, 0.1868, 0.7418], ["O", 0.1414, 0.7312, 0.5399], ["Hf", 0.559, 0.7746, 0.4777], ["N", 0.0298, 0.8389, 0.341], ["Hf", 0.9827, 0.7613, 0.8314], ["O", 0.1829, 0.8653, 0.4318], ["Hf", 0.4136, 0.2715, 0.3518], ["O", 0.6931, 0.6909, 0.6038], ["O", 0.1048, 0.3908, 0.3538], ["O", 0.6895, 0.6102, 0.3064], ["O", 0.3845, 0.8085, 0.4691], ["Hf", 0.1972, 0.325, 0.6944], ["O", 0.3107, 0.0959, 0.6217], ["N", 0.6075, 0.6077, 0.4626], ["Hf", 0.4455, 0.612, 0.7268], ["O", 0.3748, 0.9719, 0.7376], ["O", 0.7669, 0.3388, 0.4491], ["O", 0.5415, 0.3466, 0.5021], ["Hf", 0.0845, 0.0622, 0.7872], ["O", 0.5185, 0.0924, 0.4441], ["Hf", 0.8543, 0.1887, 0.7122], ["O", 0.142, 0.7223, 0.8349], ["O", 0.5608, 0.9515, 0.3523], ["O", 0.9151, 0.6687, 0.4389], ["O", 0.4745, 0.6958, 0.4024], ["O", 0.6987, 0.9836, 0.4505], ["O", 0.743, 0.8052, 0.3691], ["Hf", 0.6609, 0.1959, 0.6145], ["Hf", 0.0873, 0.3594, 0.8089], ["Hf", 0.057, 0.6941, 0.3797], ["O", 0.754, 0.2917, 0.6868], ["O", 0.9157, 0.5061, 0.357], ["Hf", 0.8925, 0.4956, 0.717], ["O", 0.5026, 0.0107, 0.6422], ["O", 0.0956, 0.2016, 0.8389], ["O", 0.2485, 0.9885, 0.531], ["Hf", 0.5876, 0.6011, 0.3787], ["O", 0.8996, 0.8857, 0.7972], ["O", 0.699, 0.0311, 0.7466], ["O", 0.0516, 0.9844, 0.4709], ["Hf", 0.4867, 0.6635, 0.5978], ["Hf", 0.8627, 0.8138, 0.301], ["Hf", 0.4137, 0.4436, 0.4984], ["O", 0.518, 0.3087, 0.2865], ["O", 0.1111, 0.5489, 0.4384], ["O", 0.1428, 0.9784, 0.8496], ["Hf", 0.1427, 0.0098, 0.3882], ["N", 0.9753, 0.1095, 0.55], ["N", 0.4048, 0.6158, 0.52], ["Hf", 0.5229, 0.9186, 0.7116], ["N", 0.3987, 0.751, 0.7571], ["O", 0.2629, 0.2318, 0.521], ["H", 0.8942, 0.8346, 0.193], ["H", 0.5206, 0.2565, 0.257], ["H", 0.0671, 0.2766, 0.2091], ["H", 0.6671, 0.5226, 0.2892], ["H", 0.1334, 0.5769, 0.8662], ["H", 0.6433, 0.7214, 0.7951], ["H", 0.153, 0.022, 0.8832], ["H", 0.7797, 0.6332, 0.9108]]}, "definitions": "The barrier for holes is the channel's valence edge less the insulator's, and that for electrons is the insulator's conduction edge less the channel's. By our own rule, the glass's valence edge passes over one filled level for every 20 anions, which in oxides usually puts it 0.2 to 0.7 eV under the highest, and with nitrogen can put it further. Its conduction edge passes over up to as many empty levels that are spread over fewer than ten atoms.", "run_times": ["r²SCAN and HSE06 on the channel in our DFT code, 2 runs (3 to 12 atoms): 8 to 30 s each on 16 vCPUs (AMD EPYC, Intel Xeon).", "melt, quench and vibrations of the glass with PET-MAD, 6 runs (99 atoms): 1,754 to 2,446 s each on 4 vCPUs (AMD EPYC).", "r²SCAN relaxation of the glass in our DFT code, 6 runs (99 atoms): 129 to 827 s each on 16 vCPUs (AMD EPYC, Intel Xeon).", "levels of the glass in our DFT code, once with HSE06 and twice with dielectric-dependent PBE0, 6 runs (99 atoms): 423 to 873 s each on 16 vCPUs (AMD EPYC, Intel Xeon).", "melt and quench of the film with PET-MAD, 16 runs (122 atoms): 1,343 to 2,650 s each on 4 vCPUs (AMD EPYC).", "relaxation of the sheet on the film with PET-MAD and D3, 16 runs (158 atoms): 455 to 1,662 s each on 4 vCPUs (AMD EPYC).", "r²SCAN+rVV10 relaxation of the stack in our DFT code, 16 runs (158 atoms): 114 to 162 s each on 16 vCPUs (AMD EPYC)."]}